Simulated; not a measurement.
{"formula": "Zr5Ge3", "space_group": "P6_3/mcm", "property": "vacancy", "of": {"defect": "Ge vacancy", "charge": 0}, "method": {"name": "r²SCAN supercell, relaxed in a fixed cell", "program": "dft", "known_error": "In 25 pure metals the vacancy's energy was 0.3 eV from the measured one on average and up to 1.1 eV off; no alloy or metallic compound was checked, and of magnetic compounds only two oxides, whose O vacancies were 0.3 and 0.9 eV too high."}, "notes": ["It is in a supercell of 48 atoms that repeats every 9.8 Å.", "In the compound the chemical potential of Ge is at most its element's, and wherever it is lower, the vacancy costs less by as much."], "caution": "Some of these results are doubtful; see the notes after them.", "structure": {"cell": {"a": 8.085, "c": 5.613}, "sites": [["Zr", "4d", "1/3", "2/3", 0], ["Zr", "6g", 0.2541, 0, 0.25], ["Ge", "6g", 0.6126, 0, 0.25]], "relaxed_in": "r²SCAN", "starting_structure": "a calculated one from the Materials Project"}, "values": {"formation_energy_with_its_atom_put_in_its_element_eV": 4.24, "the_same_with_no_atom_moved_eV": 4.37, "element_as": "Ge (space group Fd-3m)", "change_of_net_moment_muB": null}, "ground_state": {"method": "r²SCAN", "program": "dft", "energy_above_hull_meV_per_atom": 0, "magnetic_order": "none"}, "notes_on_the_results": {"notes": ["Relaxing moves the nearest atoms: 9 Zr by between 0.06 Å inwards and 0.11 Å outwards.", "A learned potential (PET-OMat) gave DFT its first guess, and found no other low minimum by pushing the atoms around this vacancy.", "It came out with a moment of 1.2 μB, which isn't settled, since r²SCAN gives false moments to some non-magnetic metals."]}, "run_times": {"this_property": ["The learned potential PET-OMat, relaxations of a supercell with a vacancy (47 atoms, 1 defect position): 17 s on 16 vCPUs (Intel Xeon).", "r²SCAN relaxation in a fixed cell, 3 runs (3×3×3 k-mesh): from 2.4 min (47 atoms, 4 steps) to 5.2 min (47 atoms, spin-polarised, 3 steps) on 16 vCPUs (AMD EPYC), summing to 12 min.", "r²SCAN single point, 5 runs: from 53 s (16 atoms, 525 k-points) to 32 min (47 atoms, 175 k-points, spin-polarised) on 16 vCPUs, summing to 53 min.", "r²SCAN single point (16 atoms, 81 k-points): 23 s on 4 vCPUs (Intel Xeon).", "Together these used 17 vCPU-hours.", "Its runs, timed or not, include those on the perfect crystal, but not any shared ones behind its element's energy."]}}